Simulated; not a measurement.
{"formula": "Ba2Ca3Bi4", "space_group": "P2_1/c", "property": "band gap under pressure", "method": {"name": "r²SCAN+rVV10, from cells of slightly less and more volume with the shape and atoms relaxed, at 0 K", "program": "dft", "known_error": "In our tests of r²SCAN on nine mostly stiff crystals without moments, the gap's dE/d ln V was on average 1.0 eV from the measured one and its dE/dP 7 meV per GPa, though a soft crystal's error per GPa can be many times that."}, "notes": ["The remaining notes are on the crystal's structure and ground state.", "The ground state's two gaps alone don't show whether spin–orbit coupling has inverted the bands.", "Without spin–orbit coupling, the gap in r²SCAN+rVV10 of a compound of Pb, Bi or Po can be far wider than the real one, as it is in PbTe and Bi₂Te₃.", "With spin–orbit coupling a gap in r²SCAN+rVV10 is usually too narrow, unless the bands are inverted, so it needn't be nearer the real one than the gap without."], "caution": "Some of these results are doubtful; see the notes after them.", "values": {"gap_slope_with_pressure_meV_per_GPa": -14.1, "gap_slope_with_log_volume_eV": 0.46, "least_direct_gap_slope_with_log_volume_eV": 2.27, "hydrostatic_bulk_modulus_GPa": 33.0}, "structure": {"cell": {"a": 8.363, "b": 9.279, "c": 8.704, "beta": 108.44}, "sites": [["Ba", "4e", 0.305, 0.1789, 0.445], ["Ca", "2a", 0, 0, 0], ["Ca", "4e", 0.2331, 0.64, 0.2166], ["Bi", "4e", 0.0165, 0.6469, 0.8401], ["Bi", "4e", 0.4138, 0.5404, 0.6326]], "relaxed_in": "r²SCAN+rVV10", "starting_structure": "a calculated one from the Alexandria database"}, "ground_state": {"method": "r²SCAN+rVV10", "program": "dft", "energy_above_hull_meV_per_atom": 0, "band_gap_eV": 0.43, "band_gap_with_spin_orbit_eV": 0.21, "magnetic_order": "none"}, "notes_on_the_results": {"notes": ["With 2% less and more volume (steps of 0.02 in ln V), and the shape and atoms relaxed, the pressure changes by +0.69 and −0.63 GPa, which is a bulk modulus of 33.0 GPa. Each 1% of volume changes a by 0.29%, b by 0.38% and c by 0.34%, and the angles too.", "The r²SCAN+rVV10 gap changes by −6 meV when squeezed and by +12 meV when stretched, so dE/d ln V is 0.46 eV and dE/dP is −14.1 meV per GPa. The two sides differ, so that slope is rough.", "The least direct gap changes by −45 meV when squeezed and by +45 meV when stretched, so its dE/d ln V is 2.27 eV and its dE/dP is −68.6 meV per GPa.", "A slope of under 1 eV in the volume is within the method's error, so even its sign is unsure.", "Spin–orbit coupling more than halves the gap in r²SCAN+rVV10, so these values, which leave it out, may be far off."]}, "run_times": {"this_property": ["r²SCAN+rVV10 relaxation in a fixed cell, 7 runs (18 atoms, 60 k-points): from 16 s (1 step) to 50 s (5 steps) on 16 vCPUs (AMD EPYC), summing to 4.0 min.", "r²SCAN+rVV10 single point with band energies, 3 runs (18 atoms): from 18 s (36 k-points, bands at 58 k-points) to 22 s (40 k-points, bands at 49 k-points) on 16 vCPUs (AMD EPYC), summing to 60 s.", "Together these used 80 vCPU-minutes."]}}